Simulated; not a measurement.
{"material": "amorphous SiO₂/largely crystalline HfO₂ with an oxide layer of 50% Ge and 50% Lu, at 10.9×10¹⁴ cations/cm²", "family": "thinner and thicker dipole layers between amorphous silica and largely crystalline hafnia", "design": {"dopant": "Ge", "codopant": "Lu", "share": 50, "cations": 12}, "added_cations_1e14_per_cm2": {"Ge": 5.44, "Lu": 5.44}, "method": "Learned potentials made this structure. NEP89 quenched the two films, and PET-MAD relaxed them, and then, with every mass set to 25 u, melted the middle of the stack at 5000 K, held it at 3200 K for 4.5 ps, cooled it to 1400 K in 9 ps and then to 100 K, and relaxed it. r²SCAN at 500 eV (PAW, Γ point, dipole correction) then relaxed it for up to 12 steps, towards 0.12 eV/Å. Atoms tagged 0 stayed where the potentials put them, and those tagged 2 moved as one body. The undoped stacks' and crystalline oxides' values were calculated beforehand in the DFT code, with the same PAW files. A threshold shift is the vacuum step of a blank, which is the same stack with a layer of HfO₂, less this stack's. The blank's layer has as many cations as this one. What HSE06 adds to the blank is taken from a blank with eight. No cell was tested for whether bonds still join the silica to the hafnia.", "check_against_measurements": "At this dose the method failed its check. With La, Al and Y, mean shifts from the blank were 0.37 V off, where predicting no shift gives 0.29, though the three came out in the measured order. From the stack with no layer, which wasn't the check's zero, they were 0.20 V off. The measured values were interpolated or scaled from other doses, and the other elements and quantities are unchecked at this one. No measured shift was compared for Ge. No measured shift was compared for Lu.", "limits": "There is no silicon channel, gate metal or fixed charge, and the layer was put at the interface by hand. The potentials have no explicit long-range electrostatics. PET-MAD's energies favour large dipoles more than r²SCAN's do, so it probably exaggerates differences between layers. The slab's free faces can set its gap. The melt's height is fixed by an assumed volume for each oxide, which the added thickness mostly repeats.", "note": "This is one small glass. Its step scatters from glass to glass by 0.6 to 1.2 V, depending on the layer, so only the mean of many is a prediction. A state's shares are as the DFT code divides it among the atoms, and another division would give other shares.", "zero_of_the_shifts": "The blank only adds HfO₂ to HfO₂, which should shift nothing, yet its vacuum step lies 0.41 ± 0.05 V from that of the stack with no layer, for an unknown cause. So the zero of these shifts is unsure by about that much, and those from the blank were mostly more negative than the measured ones. This layer's mean shift is negative from the blank and positive from the stack with no layer, so the calculation doesn't show which way it moves a threshold.", "threshold_shift_of_all_cells_V": {"mean": -0.181, "standard_error": 0.082, "cells": 127, "mean_from_the_stack_with_no_layer": 0.219}, "r2SCAN": {"vacuum_step_hafnia_less_silica_eV": -2.529, "slab_gap_eV": 3.359, "highest_filled_state_shares": {"Si": 0.02, "O": 0.88, "Hf": 0.0, "Ge": 0.0, "Lu": 0.1}, "lowest_empty_state_shares": {"Si": 0.0, "O": 0.4, "Hf": 0.6, "Ge": 0.0, "Lu": 0.0}, "threshold_shift_V": 0.905, "largest_force_left_eV_per_angstrom": 0.082, "dopants": {"Ge": {"effective_coordination_number": 3.93, "oxygen_bond_angstrom": 1.748, "share_of_its_oxygens_on_Si": 0.22, "share_of_its_oxygens_on_Hf": 0.17}, "Lu": {"effective_coordination_number": 5.37, "oxygen_bond_angstrom": 2.226, "share_of_its_oxygens_on_Si": 0.57, "share_of_its_oxygens_on_Hf": 0.21}}, "Si_O_Si_bridges": 40, "oxygens_on_one_Si": 17, "O_O_bonds": 0}, "structure_from_the_learned_potentials": {"cell_angstrom": [10.5, 10.5, 30.0], "elements": "Si Si O O O O Si Si O Si Si Si O O Si O O O O O Si Si Si O Si Si O O Si Si O Si O O O O O Si Si O O O O O O O O O O O Si O Si O O O Si O O O Si O O O O O O O O Si Si O O O O O Hf Hf Hf O O O Hf O O O O O Hf O Hf O Hf O O O O Hf O O Hf O Hf Hf Hf O O Hf Hf O Hf O O O O O Hf O O O O O Hf Hf Hf O Hf O Hf O O O O O O Hf O O O O O Hf O Hf O O O Ge O Ge O O Lu O Ge O Lu Lu Ge O O O O Lu O O Lu O O O O Ge Lu O Ge O O", "tags": "111011101000100000101010100111110001000011100110010010100101111001100101112111111212122221212121122212221112112222121112212121122211112222221121111111111111111111111111111111111", "positions_angstrom": [[1.124, 0.455, 11.88], [7.982, 1.279, 9.095], [1.899, 6.067, 9.686], [2.651, 1.291, 7.036], [2.406, 0.983, 12.721], [8.422, 0.855, 13.537], [4.867, 8.69, 11.803], [8.625, 1.405, 5.926], [6.565, 8.949, 14.871], [2.862, 2.906, 6.966], [1.826, 6.92, 8.319], [10.411, 3.842, 5.876], [2.973, 5.152, 14.978], [6.499, 3.457, 7.199], [7.624, 4.631, 7.244], [4.256, 3.054, 6.045], [7.015, 5.874, 6.42], [8.949, 10.359, 5.504], [8.335, 8.998, 12.412], [7.37, 8.236, 5.378], [9.175, 9.981, 13.432], [3.783, 0.12, 7.073], [3.549, 3.44, 9.99], [3.461, 9.398, 6.042], [7.842, 9.034, 15.869], [7.291, 8.768, 8.584], [8.755, 1.414, 7.569], [9.554, 5.847, 17.746], [5.737, 2.644, 10.582], [7.569, 9.583, 11.1], [3.733, 2.974, 13.624], [0.718, 5.875, 10.843], [2.096, 7.242, 5.173], [6.136, 8.044, 7.694], [7.091, 1.838, 5.44], [2.34, 3.759, 10.903], [9.135, 4.276, 6.789], [0.604, 6.722, 5.66], [6.324, 7.329, 6.23], [3.176, 3.6, 8.424], [5.53, 7.289, 11.985], [0.212, 9.932, 12.833], [6.597, 2.146, 9.357], [7.843, 4.937, 8.807], [9.776, 2.42, 5.294], [7.559, 8.268, 10.099], [1.632, 8.455, 8.859], [1.421, 3.504, 6.459], [3.222, 7.095, 7.496], [8.373, 0.467, 10.652], [3.409, 7.758, 6.018], [8.639, 8.682, 7.625], [10.025, 4.346, 17.988], [4.869, 7.239, 5.509], [3.639, 8.733, 10.771], [10.0, 7.893, 5.395], [8.78, 8.806, 5.976], [1.684, 10.399, 10.463], [7.026, 10.352, 8.832], [5.977, 9.897, 11.47], [8.762, 4.258, 9.943], [9.96, 5.359, 15.223], [0.28, 1.803, 11.644], [5.224, 0.85, 6.849], [3.758, 9.966, 8.534], [10.213, 4.909, 9.998], [5.046, 4.128, 10.312], [0.204, 5.249, 5.04], [0.657, 6.54, 7.277], [2.671, 9.411, 9.64], [5.748, 2.313, 6.327], [8.923, 2.635, 9.781], [0.884, 0.859, 19.295], [3.645, 9.282, 20.768], [7.921, 2.537, 24.955], [5.734, 5.023, 14.0], [2.111, 9.672, 19.456], [2.223, 5.972, 19.253], [10.242, 7.641, 20.8], [0.948, 5.265, 12.385], [2.886, 2.2, 17.53], [2.671, 6.042, 24.949], [5.11, 7.818, 20.838], [10.363, 2.54, 24.898], [8.471, 0.626, 19.742], [7.923, 6.036, 24.95], [2.664, 9.541, 24.952], [10.317, 7.792, 22.941], [9.068, 7.789, 24.528], [1.012, 5.912, 21.206], [6.481, 9.537, 23.428], [8.895, 2.626, 21.174], [9.068, 0.786, 24.53], [6.27, 9.616, 21.211], [7.594, 4.284, 23.138], [8.234, 6.578, 14.002], [6.177, 6.082, 21.331], [3.815, 0.788, 24.528], [5.067, 0.787, 22.943], [7.596, 0.784, 23.142], [10.128, 0.964, 20.847], [5.068, 7.786, 22.941], [3.815, 7.79, 24.525], [3.817, 4.289, 24.53], [7.408, 2.467, 19.564], [4.544, 0.258, 15.492], [6.332, 4.299, 19.414], [1.231, 6.042, 23.422], [7.304, 9.591, 19.094], [8.987, 5.957, 20.735], [6.481, 6.036, 23.427], [7.595, 7.788, 23.14], [5.067, 4.287, 22.945], [10.318, 0.788, 22.942], [0.613, 9.579, 21.237], [10.364, 6.041, 24.895], [10.05, 4.264, 20.901], [5.823, 0.728, 19.041], [0.975, 2.613, 21.21], [2.345, 7.792, 23.134], [2.346, 0.791, 23.136], [2.486, 6.408, 17.388], [6.48, 2.534, 23.428], [2.353, 2.567, 19.475], [1.228, 9.541, 23.423], [6.215, 2.385, 21.24], [4.832, 0.787, 20.885], [10.359, 9.541, 24.897], [1.232, 2.54, 23.425], [2.67, 2.541, 24.954], [6.174, 7.842, 19.109], [4.205, 7.682, 15.614], [3.752, 2.626, 21.04], [5.112, 3.297, 16.028], [5.106, 9.537, 24.895], [9.068, 4.285, 24.525], [5.112, 2.537, 24.902], [5.114, 6.041, 24.901], [7.916, 9.537, 24.96], [2.346, 4.29, 23.138], [3.396, 4.297, 19.27], [4.862, 4.415, 20.748], [10.318, 4.286, 22.94], [4.14, 0.77, 17.46], [8.925, 3.822, 19.07], [8.129, 7.61, 16.623], [7.196, 2.408, 17.548], [8.417, 6.149, 15.731], [4.206, 1.924, 10.549], [2.682, 6.764, 15.688], [7.926, 3.349, 14.964], [3.378, 0.828, 19.515], [6.854, 5.847, 12.549], [7.554, 9.961, 17.149], [9.657, 3.599, 15.191], [3.764, 6.358, 20.49], [10.476, 6.942, 13.394], [1.694, 3.21, 12.761], [6.812, 3.529, 16.329], [10.227, 3.253, 16.816], [10.328, 2.946, 13.804], [6.311, 2.29, 12.041], [0.072, 7.268, 11.324], [7.632, 6.133, 19.036], [9.16, 9.253, 14.908], [0.827, 4.294, 19.036], [8.736, 2.305, 12.115], [7.212, 5.233, 16.724], [4.316, 9.378, 13.229], [1.22, 7.81, 19.409], [8.072, 4.43, 11.43], [4.399, 4.201, 14.655], [4.496, 1.165, 12.806], [3.046, 9.656, 17.702], [4.831, 9.125, 14.922], [8.77, 8.326, 19.656], [1.442, 7.488, 14.776]]}, "structure_after_r2SCAN": {"cell_angstrom": [10.5, 10.5, 30.0], "elements": "Si Si O O O O Si Si O Si Si Si O O Si O O O O O Si Si Si O Si Si O O Si Si O Si O O O O O Si Si O O O O O O O O O O O Si O Si O O O Si O O O Si O O O O O O O O Si Si O O O O O Hf Hf Hf O O O Hf O O O O O Hf O Hf O Hf O O O O Hf O O Hf O Hf Hf Hf O O Hf Hf O Hf O O O O O Hf O O O O O Hf Hf Hf O Hf O Hf O O O O O O Hf O O O O O Hf O Hf O O O Ge O Ge O O Lu O Ge O Lu Lu Ge O O O O Lu O O Lu O O O O Ge Lu O Ge O O", "tags": "111011101000100000101010100111110001000011100110010010100101111001100101112111111212122221212121122212221112112222121112212121122211112222221121111111111111111111111111111111111", "positions_angstrom": [[1.15, 0.435, 11.845], [7.997, 1.262, 9.088], [1.912, 6.055, 9.672], [2.651, 1.291, 7.036], [2.424, 0.968, 12.689], [8.545, 0.838, 13.606], [4.813, 8.631, 11.736], [8.625, 1.405, 5.926], [6.55, 9.132, 14.714], [2.862, 2.906, 6.966], [1.826, 6.92, 8.319], [10.411, 3.842, 5.876], [2.956, 5.115, 15.102], [6.499, 3.457, 7.199], [7.624, 4.631, 7.244], [4.256, 3.054, 6.045], [7.015, 5.874, 6.42], [8.949, 10.359, 5.504], [8.394, 9.0, 12.376], [7.37, 8.236, 5.378], [9.242, 9.953, 13.397], [3.783, 0.12, 7.073], [3.572, 3.434, 9.98], [3.461, 9.398, 6.042], [7.821, 9.02, 15.716], [7.291, 8.768, 8.584], [8.755, 1.414, 7.569], [9.734, 6.221, 17.763], [5.719, 2.557, 10.596], [7.571, 9.541, 11.09], [3.677, 2.945, 13.677], [0.704, 5.852, 10.788], [2.096, 7.242, 5.173], [6.136, 8.044, 7.694], [7.091, 1.838, 5.44], [2.396, 3.799, 10.913], [9.135, 4.276, 6.789], [0.604, 6.722, 5.66], [6.324, 7.329, 6.23], [3.176, 3.6, 8.424], [5.368, 7.178, 11.87], [0.271, 9.877, 12.794], [6.62, 2.149, 9.378], [7.843, 4.937, 8.807], [9.776, 2.42, 5.294], [7.564, 8.241, 10.084], [1.603, 8.458, 8.83], [1.421, 3.504, 6.459], [3.222, 7.095, 7.496], [8.351, 0.45, 10.669], [3.409, 7.758, 6.018], [8.639, 8.682, 7.625], [10.065, 4.681, 17.823], [4.869, 7.239, 5.509], [3.588, 8.714, 10.719], [10.0, 7.893, 5.395], [8.78, 8.806, 5.976], [1.67, 10.418, 10.409], [7.026, 10.352, 8.832], [5.977, 9.803, 11.48], [8.782, 4.205, 9.9], [9.594, 5.591, 15.016], [0.289, 1.779, 11.657], [5.224, 0.85, 6.849], [3.758, 9.966, 8.534], [10.239, 4.841, 9.953], [5.088, 4.111, 10.429], [0.204, 5.249, 5.04], [0.657, 6.54, 7.277], [2.645, 9.413, 9.595], [5.748, 2.313, 6.327], [8.958, 2.586, 9.75], [0.9, 1.095, 19.078], [3.67, 9.538, 20.506], [7.898, 2.783, 24.742], [5.674, 4.963, 14.109], [2.136, 9.919, 19.181], [2.187, 6.2, 19.083], [10.242, 7.894, 20.579], [0.908, 5.289, 12.345], [2.816, 2.443, 17.291], [2.648, 6.287, 24.736], [5.114, 8.041, 20.618], [10.34, 2.786, 24.685], [8.477, 0.838, 19.608], [7.9, 6.281, 24.737], [2.641, 9.786, 24.74], [10.293, 8.038, 22.728], [9.044, 8.035, 24.315], [1.003, 6.158, 21.006], [6.458, 9.782, 23.215], [8.916, 2.881, 20.956], [9.045, 1.032, 24.317], [6.269, 9.848, 21.014], [7.571, 4.529, 22.926], [7.799, 6.522, 13.538], [6.151, 6.308, 21.131], [3.792, 1.034, 24.315], [5.044, 1.033, 22.73], [7.573, 1.03, 22.929], [10.159, 1.198, 20.635], [5.044, 8.032, 22.728], [3.792, 8.036, 24.312], [3.794, 4.535, 24.317], [7.465, 2.722, 19.409], [4.514, 0.344, 15.252], [6.333, 4.491, 19.195], [1.208, 6.288, 23.209], [7.307, 9.825, 18.921], [8.966, 6.218, 20.58], [6.458, 6.282, 23.214], [7.572, 8.034, 22.927], [5.044, 4.533, 22.732], [10.295, 1.034, 22.729], [0.608, 9.83, 21.042], [10.341, 6.287, 24.682], [10.036, 4.541, 20.693], [5.825, 0.941, 18.806], [0.984, 2.848, 21.017], [2.322, 8.038, 22.921], [2.323, 1.037, 22.924], [2.408, 6.656, 17.239], [6.457, 2.78, 23.215], [2.35, 2.819, 19.262], [1.205, 9.787, 23.21], [6.224, 2.602, 21.046], [4.834, 1.019, 20.648], [10.336, 9.787, 24.685], [1.208, 2.786, 23.212], [2.647, 2.786, 24.741], [6.187, 8.075, 18.912], [4.258, 7.688, 15.539], [3.763, 2.861, 20.814], [5.142, 3.089, 16.03], [5.083, 9.782, 24.683], [9.045, 4.531, 24.313], [5.089, 2.782, 24.689], [5.09, 6.286, 24.688], [7.893, 9.783, 24.748], [2.323, 4.536, 22.926], [3.405, 4.542, 19.047], [4.866, 4.658, 20.513], [10.294, 4.532, 22.727], [4.123, 1.067, 17.209], [8.907, 4.15, 18.858], [7.805, 7.509, 16.336], [7.457, 2.432, 17.412], [7.874, 6.148, 15.216], [4.191, 1.911, 10.455], [2.688, 6.823, 15.536], [7.902, 3.348, 14.787], [3.397, 1.09, 19.254], [6.416, 5.468, 12.212], [7.682, 9.976, 16.986], [9.596, 3.815, 15.048], [3.758, 6.6, 20.277], [10.363, 7.031, 13.245], [1.676, 3.218, 12.725], [6.86, 3.451, 16.204], [10.276, 3.606, 16.644], [10.299, 3.072, 13.731], [6.259, 2.233, 12.076], [0.018, 7.252, 11.184], [7.71, 6.384, 18.733], [9.191, 9.078, 14.802], [0.848, 4.481, 18.884], [8.745, 2.271, 12.114], [7.158, 5.176, 16.557], [4.233, 9.293, 13.157], [1.26, 8.071, 19.244], [8.079, 4.335, 11.382], [4.334, 4.124, 14.755], [4.48, 1.099, 12.942], [3.047, 9.916, 17.441], [4.81, 9.148, 14.824], [8.776, 8.553, 19.442], [1.506, 7.456, 14.504]]}, "run_times": ["melt and quench of 2 cells with the learned potential PET-MAD, 64 runs (177 atoms): 4,263 to 6,006 s each on 4 vCPUs (AMD EPYC).", "r²SCAN relaxation, 127 runs (177 atoms): 154 to 1,325 s each on 16 vCPUs (AMD EPYC, Intel Xeon).", "HSE06 single point, 4 runs (177 atoms): 616 to 988 s each on 16 vCPUs (AMD EPYC, Intel Xeon).", "r²SCAN relaxation (177 atoms): 655 s on 16 vCPUs (Intel Xeon)."]}